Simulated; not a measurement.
{"formula": "CaGa2Te4", "space_group": "I422", "property": "orbital make-up of the electronic states", "method": {"name": "r²SCAN+rVV10, with Löwdin's projections of the states", "program": "our DFT code", "known_error": "In our tests on 61 crystals, our DFT code and VASP agreed within 0.05 eV on a centre and 1 point on a share nine times in ten, but another choice of orbitals often changes a share by 10 to 60% of itself, and typically moves a centre by 0.1 eV, or by 0.3 for an early metal's d and 0.7 for a metal's p."}, "notes": ["Our DFT code projects the states on free atoms' orbitals, made orthogonal by Löwdin's method, and our own script averages over energy, so counts and shares are approximate.", "A shell's centre is the mean energy of the middle 80% of its filled states, over all its element's atoms, and its marks are the means around their 10% and 90% points. Its count includes its share of the bonds, so a formally empty shell has one too.", "Energies are from the valence-band top, and states are counted down to −17 eV. A shell may have gaps between its marks, so its centre is a mean and needn't be a level. Weight in a distant band can pull a mark far out, and the centre too.", "The shares of the highest filled and the lowest empty state are means over any states that are degenerate with them. Those within 0.3 eV can differ, since a flatter band nearby can outweigh that state.", "The rest of the states lies in shells that aren't named, such as most elements' outer s, or in no orbital, as between the atoms. Most metals' empty p shells aren't projected on, so their neighbours' counts and shares take in part of that weight.", "The empty d shell of Ca is projected on for the shares, and not for the counts.", "The d shell of Ca is wide enough to take in part of the neighbours' states, so its weight in the filled states can be too high.", "These states are calculated without spin–orbit coupling, which would split Te 5p.", "The remaining notes are on the crystal's structure and ground state.", "With spin–orbit coupling a gap in r²SCAN+rVV10 is usually too narrow, so it needn't be nearer the real one than the gap without."], "caution": "The crystal's structure or ground state is in some doubt; see the notes after the results.", "structure": {"cell": {"a": 8.061, "c": 6.657}, "sites": [["Ca", "2a", 0, 0, 0], ["Ga", "4c", 0, 0.5, 0], ["Te", "8j", 0.179, 0.679, 0.25]], "relaxed_in": "r²SCAN+rVV10", "starting_structure": "a calculated one from the Alexandria database"}, "values": {"filled_shells": {"Ga 4s": {"electrons_per_atom": 1.2, "centre_eV": -6.71, "lower_mark_eV": -11.9, "upper_mark_eV": -3.4}, "Ga 4p": {"electrons_per_atom": 1.9, "centre_eV": null, "lower_mark_eV": null, "upper_mark_eV": -1.3}, "Te 5s": {"electrons_per_atom": 1.7, "centre_eV": -10.64, "lower_mark_eV": -12.0, "upper_mark_eV": -6.2}, "Te 5p": {"electrons_per_atom": 4.5, "centre_eV": -2.17, "lower_mark_eV": -5.0, "upper_mark_eV": -0.6}}, "shares_within_0.3_eV_of_the_valence_band_top_percent": {"Te 5p": 89, "Ga 4p": 5, "Ca 3d": 3, "Te 5s": 1, "the rest": 1}, "shares_within_0.3_eV_of_the_conduction_band_bottom_percent": {"Ga 4s": 44, "Te 5p": 40, "Ca 3d": 8, "Ga 4p": 2, "the rest": 5}, "shares_of_the_highest_filled_state_percent": {"Te 5p": 84, "Ga 4p": 14, "the rest": 1}, "shares_of_the_lowest_empty_state_percent": {"Ga 4s": 48, "Te 5p": 38, "Ca 3d": 9, "the rest": 5}}, "ground_state": {"method": "r²SCAN+rVV10", "program": "our DFT code", "energy_above_hull_meV_per_atom": 40, "magnetic_order": "none"}, "notes_on_the_results": {"notes": ["Part of Ga 4p lies far down, among the s bands, which pull its lower mark down to −11.1 eV, and can pull its centre too, which comes out at −5.00 eV, so neither is given as a value.", "The remaining notes are on the crystal's structure and ground state.", "Another structure of this formula, one built by analogy with a form of SrGa₂Te₄, in space group Cccm, lies 18 meV per atom below the crystal.", "In r²SCAN+rVV10, a gap as narrow as this crystal's is often half the real one, or less."]}, "run_times": {"this_property": ["Our DFT code, r²SCAN+rVV10 single point with density of states, 2 runs (7 atoms, 6×6×6 k-mesh, 11×11×11 k-mesh for the density of states): 20 to 23 s each on 16 vCPUs (AMD EPYC).", "Of these, the runs added for the analysis of the shells (methods run: r²SCAN+rVV10) used 6.1 vCPU-minutes.", "Of these, the runs added for the analysis of the band edges (methods run: r²SCAN+rVV10) used 5.3 vCPU-minutes.", "A calculation may also rest on runs that weren't added for it."]}}